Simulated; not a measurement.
{"formula": "CeCoIn5", "space_group": "P4/mmm", "property": "a calculation that gave no result", "of": "relaxed structure and ground state", "method": {"name": "rev-vdW-DF2", "program": "VASP 6.6.1", "in_general": "The crystal is relaxed with density functional theory in VASP, a plane-wave PAW code, using rev-vdW-DF2, a nonlocal van der Waals functional, with spin. DFT starts from a learned potential's guess (PET-MAD or PET-OMat) where that lies near the starting structure, and from the starting structure too where the guess goes far. A few collinear magnetic orders are tried wherever a moment survives, and the relaxation keeps the starting symmetry unless such an order lowers it. All this is at 0 K, for perfectly ordered crystals, without zero-point energy, spin–orbit coupling or a Hubbard U. VASP gives the energies, forces and stresses, and our own optimiser moves the atoms and the cell, with the stress corrected for the finite cutoff."}, "notes": ["Its times may leave out other runs that it had begun."], "structure": {"relaxed_in": null, "starting_structure": "a measured one from the Crystallography Open Database", "before_relaxation": {"space_group": "P4/mmm", "cell": {"a": 4.601, "c": 7.54}, "sites": [["Ce", "1a", 0, 0, 0], ["Co", "1b", 0, 0, 0.5], ["In", "1c", 0.5, 0.5, 0], ["In", "4i", 0, 0.5, 0.3103]]}}, "notes_on_the_results": {"notes": ["It was stopped before it finished."]}, "run_times": {"this_calculation": ["VASP, rev-vdW-DF2 single point, 16 runs: from 2.9 min (7 atoms, 150 k-points, light settings) to 80 min (14 atoms, 144 k-points, spin-polarised) on 16 vCPUs (AMD EPYC), summing to 7.2 h.", "VASP, rev-vdW-DF2 single point (28 atoms, 64 k-points, spin-polarised, light settings): 5.0 h on 32 vCPUs (Intel Xeon).", "The learned potential PET-OMat, finite-difference Hessian to precondition DFT's relaxation, 4 runs: from 6 s (14 atoms) to 12 s (7 atoms) on 4 vCPUs (AMD EPYC), summing to 38 s.", "VASP, rev-vdW-DF2 relaxation, 3 runs (spin-polarised): from 22 min (7 atoms, 128 k-points, 4 steps) to 1.8 h (14 atoms, 60 k-points, 3 steps) on 16 vCPUs (AMD EPYC), summing to 2.6 h.", "VASP, rev-vdW-DF2 relaxation, unfinished (14 atoms, 144 k-points, spin-polarised): 6.0 h on 16 vCPUs (AMD EPYC).", "Together these used 412 vCPU-hours."]}}